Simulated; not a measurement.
{"formula": "RbRuS2", "space_group": "C2/c", "property": "refractive index and optical absorption", "method": {"name": "r²SCAN+rVV10 by independent particles, moved to HSE06's gap, without excitons, local fields, phonons or spin–orbit coupling", "program": "dft", "known_error": "We have no test on magnets, and in our tests on 54 other crystals with direct gaps over 1.2 eV, it missed the refractive index measured below the gap by 3% on average."}, "notes": ["The onsets share the error of HSE06's gap. In our one test on a magnet of a 4d or 5d metal HSE06's gap was about 2 eV wider than the measured one, and in 44 magnetic insulators of 3d metals it missed by 0.7 eV on average.", "Coordinates of k are in the reciprocal axes of the conventional cell.", "The remaining notes are on the crystal's structure and ground state.", "r²SCAN+rVV10 can choose the wrong magnetic order, or give one to a crystal that really has none."], "caution": "Some of these results are doubtful; see the notes after them.", "structure": {"cell": {"a": 7.17, "b": 11.368, "c": 5.425, "beta": 112.38}, "sites": [["Rb", "4e", 0, 0.1423, 0.25], ["Ru", "4e", 0, 0.5001, 0.25], ["S", "8f", 0.1949, 0.3894, 0.0991]], "relaxed_in": "r²SCAN+rVV10", "starting_structure": "a calculated one, made by putting other elements into a structure from the Materials Project or the Crystallography Open Database and relaxing it with the learned potential PET-OMat"}, "values": {"refractive_index_at_long_wavelengths": 3.17, "electronic_permittivity": 10.3, "refractive_index_at_589_nm": 2.63, "refractive_index_at_589_nm_by_polarisation": {"nearly perpendicular to the bc plane": 2.09, "along b": 2.36, "at 9° from c": 3.43}, "birefringence_at_long_wavelengths": 1.159, "birefringence_at_589_nm": 1.343, "abbe_number": null, "onset_of_direct_absorption_at_1_per_μm_eV": 1.14, "onset_above_band_gap_eV": 0.17, "onset_of_direct_absorption_at_10_per_μm_eV": 1.2, "direct_absorption_at_589_nm_per_μm": 17, "efficiency_of_an_ideal_solar_cell_0.5_μm_thick_by_direct_absorption_percent": 26.8}, "ground_state": {"method": "r²SCAN+rVV10", "program": "dft", "energy_above_hull_meV_per_atom": 94, "magnetic_order": "antiferromagnetic"}, "notes_on_the_results": {"notes": ["Every transition is moved up by 0.93 eV, which makes the least direct gap 1.14 eV, as in HSE06. The band gap in HSE06 is 0.97 eV, and without phonons nothing is absorbed between the two.", "The transition across r²SCAN+rVV10's least direct gap, at a point near k = (0.2, 0.02, −0.45), is weak: its Kane energy 2|p|²/m is 0.09 eV, as a mean over polarisations. No transition at that point up to 3.0 eV higher has a mean Kane energy of 1 eV. But absorption is strong just above that gap, so the transition across the least direct gap doesn't describe the edge.", "The polarisations' onsets lie close together: their spread, from where one reaches 1 per μm to where all do, is 0.05 eV.", "Up to 8 eV, the mean ε₂, smoothed by 0.1 eV, has 5 peaks, of which the lowest in energy and the most prominent are 12 at 1.5 eV, 9.8 at 2.6 eV, 8.4 at 4.2 eV and 6.3 at 6.6 eV.", "Light of 589 nm lies above the direct gap, so the index there is the real part of a complex one, which we haven't tested and which can change fast with the wavelength. The mean index rises by 0.4468 from 656 to 486 nm, for an Abbe number of 3.7, which doesn't count, since the crystal absorbs at or near those wavelengths.", "The mean indices, the absorption, its onsets and the efficiency are from n and k averaged over the three principal polarisations, whose permittivities are the eigenvalues of the complex tensor. The electronic permittivity is the mean of those eigenvalues in the static limit, and so needn't be the mean index squared. At 589 nm the three polarisations have indices of 2.09, 2.36 and 3.43, and coefficients 4πk/λ of 5.7, 3.0 and 44 per μm. Where the polarisations differ much, a real film or powder can be far from their mean, depending on its grains' size and orientation.", "Sunlight (AM1.5G) offers 50.0 mA/cm² above the band gap of 0.97 eV, of which a film 500 nm thick on a mirror, with no reflection at its front, absorbs 43.1 by direct transitions. With only the radiative loss of a perfect absorber with that gap, a film's efficiency would be 26.8%. That is as uncertain as the absorption near the edge.", "The shift exceeds the gap that it corrects, so the strength of the absorption near the edge is uncertain. Where that absorption is strong, the index is uncertain too, even at long wavelengths. In a magnet one shift for all transitions is crude, and those within an ion's own shell, which colour many such crystals, are missing.", "HSE06 can hold up moments and open a false gap in a compound of a 4d or 5d metal that is really a metal, as many ruthenates and molybdates are.", "The remaining notes are on the crystal's structure and ground state.", "Calculated moments can open a gap as narrow as this crystal's in one that is really a metal, as r²SCAN's do in TaSe₂, though a real gap may also be wider.", "The ground state leaves out spin–orbit coupling, which is strong on Ru, and can change or remove the moments, and with them the order and any gap."]}, "run_times": {"this_property": ["HSE06 single point with band energies, 2 runs (8 atoms, 36 k-points, bands at 10 k-points, spin-polarised): 58 to 68 s each on 16 vCPUs (Intel Xeon).", "PBEsol+U single point, 2 runs (8 atoms, 18 k-points, spin-polarised): 9 s each on 4 vCPUs (Intel Xeon).", "PBEsol+U search for the lowest filling of the orbitals (8 atoms, 18 k-points, spin-polarised, light settings): 7 s on 4 vCPUs (Intel Xeon).", "r²SCAN+rVV10 single point with independent-particle optics (8 atoms, 192 k-points, 85 bands, k·p interpolation between the k-points, spin-polarised): 78 s on 16 vCPUs (Intel Xeon).", "r²SCAN+rVV10 single point with independent-particle optics (8 atoms, 192 k-points, 1 k-point for the optics, 21 empty bands, spin-polarised): 68 s on 16 vCPUs (Intel Xeon).", "Together these used 74 vCPU-minutes."]}}